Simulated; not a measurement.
{"formula": "NbON", "space_group": "P2_1/c", "property": "point defect", "of": {"defect": "Co on Nb's site"}, "method": {"name": "HSE06 supercell at one k-point, with the atoms held where r²SCAN left them after a search in PBEsol, and corrected for its size", "program": "VASP 6.6.1, with our DFT code for the band gap and the permittivities, and pydefect 0.10.1 for the correction", "known_error": "Twelve levels of V to Ni in five semiconductors, none an oxide or halide, lay 0.2 eV too near the valence band on average and up to 0.75."}, "notes": ["Charges from +2 to −4 were calculated, in a supercell of 96 atoms whose images lie 10.4 Å apart. There, at one mean-value k-point, away from Γ, VASP relaxed 38 defect structures with PBEsol, and then, with r²SCAN, the best at each charge that the defect held. A relaxation stops, often at its first step in the second functional, once it is predicted to gain under 4 meV more in the first or 8 meV in the second, and that gain is counted. One that runs out of steps may have up to 50 meV left. The size correction (after Kumagai and Oba) uses a static permittivity of 22 to 40 by axis.", "Only the nearest neighbours are listed, so longer bonds may be left out.", "In such a compound of Nb, HSE06's gap may be too wide as well as too narrow, and the levels' depths err with it.", "The remaining notes are on the crystal's structure and ground state.", "The gap in r²SCAN is typically 20 to 30% too narrow, by our tests."], "caution": "Some of these results are doubtful; see the notes after them.", "structure": {"cell": {"a": 4.982, "b": 5.04, "c": 5.197, "beta": 99.72}, "sites": [["Nb", "4e", 0.2074, 0.0483, 0.2804], ["O", "4e", 0.4394, 0.1782, 0.6503], ["N", "4e", 0.0547, 0.7451, 0.5253]], "relaxed_in": "r²SCAN", "starting_structure": "a measured one from the Crystallography Open Database"}, "values": {"host_band_gap_eV": 2.76, "stable_charges": null, "transition_levels": [{"charges": "+2/+1", "above_valence_band_eV": null, "below_conduction_band_eV": null}, {"charges": "+1/0", "above_valence_band_eV": 0.17, "below_conduction_band_eV": 2.6}, {"charges": "0/-2", "above_valence_band_eV": 0.99, "below_conduction_band_eV": 1.77}, {"charges": "-2/-3", "above_valence_band_eV": 1.6, "below_conduction_band_eV": 1.17}]}, "ground_state": {"method": "r²SCAN", "program": "our DFT code", "energy_above_hull_meV_per_atom": 0, "magnetic_order": "none"}, "notes_on_the_results": {"notes": ["VASP then ran HSE06 on seven of the defect's structures and on the perfect cell, with the atoms held. Those are the states that were stable in r²SCAN or might become so, with any other spin that lay lowest in PBEsol but that neither of the two could hold, and the hybrid hasn't tested any other charge. The valence-band top is the perfect cell's highest level, moved by r²SCAN's step from its k-point to the true top, and the gap of 2.8 eV is HSE06's by our DFT code.", "A carrier is widely spread in the hybrid. In so small a cell its exchange with itself and the size correction then make its level too deep, so that isn't settled.", "As the Fermi level rises through the gap, the defect's charge seems to go from +2 to +1, then 0, then −2, then −3. (+2/+1) isn't settled, and came out 0.03 eV above the valence-band top and 2.73 eV below the conduction-band bottom. (+1/0) lies 0.17 eV above the valence-band top and 2.60 eV below the conduction-band bottom. (0/−2) lies 0.99 eV above the valence-band top and 1.77 eV below the conduction-band bottom. It takes more than one electron at once (negative U), and there the charge −1 lies 0.10 eV higher. (−2/−3) lies 1.60 eV above the valence-band top and 1.17 eV below the conduction-band bottom.", "Counting from the valence-band top, the study from r²SCAN's energies, in the same gap, has (+1/0) at 0.63 eV; (0/−1) at 1.17 eV; (−1/−2) at 1.48 eV; (−2/−3) at 1.96 eV.", "At a charge of −2, with two unpaired electrons and 82% of the atoms' spin on one Co, it has 4 N at 1.95 to 2.04 Å and 2 O at 2.22 Å, where Nb had 3 O at 1.99 to 2.17 Å and 4 N at 2.04 to 2.20 Å (of which 1 O is now 2.40 Å away). At a charge of −3, with three unpaired electrons and 89% of the atoms' spin on one Co, it has 3 O at 2.09 to 2.19 Å and 4 N at 2.09 to 2.22 Å, where Nb had 3 O at 1.99 to 2.17 Å and 4 N at 2.04 to 2.20 Å. At a charge of 0, with two unpaired electrons and 79% of the atoms' spin on one Co and one N, it has 3 O at 1.89 to 2.14 Å and 3 N at 1.89 to 1.93 Å, where Nb had 3 O at 1.99 to 2.17 Å and 4 N at 2.04 to 2.20 Å (of which 1 N is now 2.66 Å away), and lies 0.4 Å off the site. At a charge of +1, with three unpaired electrons and 59% of the atoms' spin on one Co, it has 3 N at 1.84 to 1.89 Å and 3 O at 1.91 to 2.16 Å, where Nb had 3 O at 1.99 to 2.17 Å and 4 N at 2.04 to 2.20 Å (of which 1 N is now 2.69 Å away), and lies 0.4 Å off the site. At a charge of +2, with four unpaired electrons and 50% of the atoms' spin on one Co and one N, it has 3 N at 1.88 Å and 3 O at 1.89 to 2.08 Å, where Nb had 3 O at 1.99 to 2.17 Å and 4 N at 2.04 to 2.20 Å (of which 1 N is now 2.69 Å away), and lies 0.3 Å off the site.", "At a charge of −1, HSE06 leaves a force of 1.5 eV/Å, net of any in the perfect cell, on an atom of a localised state that misses being stable by 0.10 eV, so that state might gain up to some tenths of an eV by relaxing. At a charge of +2 a carrier has a wide orbital, which in so small a cell gains up to 0.13 eV too much by exchange with itself, so it may be bound that much less.", "Where Co has a partly filled d or f shell, its levels are less sure, since its structures and spins come from semilocal functionals, and a hybrid too can misplace such a shell. That near the valence-band top, and at so high a charge, (+2/+1) may not lie in the gap at all, given the error of the correction for the cell's size.", "In r²SCAN another spin lay about as low at a charge of +1, 0 and −2. The hybrid may not have been run with that spin, so such a charge may be more stable than it seems here."]}, "run_times": {"this_property": ["Our DFT code, r²SCAN single point (12 atoms, 80 k-points): 10 s on 4 vCPUs (Intel Xeon Platinum 8488C).", "Our DFT code, HSE06 single point with band energies (12 atoms, 80 k-points, bands at 5 k-points): 65 s on 16 vCPUs (AMD EPYC).", "Our DFT code, r²SCAN single point with band energies (12 atoms, 160 k-points, bands at 4 k-points): 11 s on 4 vCPUs (AMD EPYC).", "Our DFT code, r²SCAN DFPT Γ-point phonons, permittivity and Born charges with their ground state (12 atoms, 120 k-points, further k-points of its own for the field's response): 26 s on 16 vCPUs (AMD EPYC).", "pydefect, finite-size charge corrections, 52 runs: 2 to 4 s each on 4 vCPUs, summing to 2.1 min.", "Its runs, timed or not, include those on the perfect crystal, and the semilocal search for the defect's structures."]}}